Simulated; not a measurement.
{"material": "TiGa₃ on 6H-SiC(0001)", "family": "contacts to silicon carbide", "design": {"semiconductor": "6H-SiC", "face": "(0001)", "contact": "TiGa3"}, "name": "TiGa₃ on 6H-SiC(0001)", "semiconductor": "6H-SiC", "semiconductor_face": "(0001)", "contact": "TiGa3", "contact_structure": "relaxed from COD 1533859", "contact_space_group": "I4/mmm", "spin": "none, so any magnetic order is left out", "terminating_element": null, "segregated_element": null, "method": "Periodic cells of alternating semiconductor and contact, each with two interfaces and its own orientation of the contact, which takes the strain. The learned potential PET-MAD chose each cell's endings and arrangement. Our DFT code then relaxed all but the semiconductor's middle in r²SCAN (PAW, 480 eV). A barrier joins r²SCAN's Fermi level to the bulk's HSE06 band edges through the electrostatic potential in that middle, with spin–orbit coupling in the valence edge. It is the named face's, and the interface energy is the mean of that face's and the opposite one's. The interface energy is against the bulk semiconductor and the strained contact, whose strain energy is the learned potential's, at the chemical potentials given, which are in the middle of any range that is left free, and against the pure element for any added atoms. That with no reservoir has each cell at the potentials that favour it least, of those that the two crystals allow. A relaxation has settled once its forces are under 0.12 eV/Å and the next step promises under 0.03 eV, or once they are under 0.35 eV/Å and two steps have gained under 0.03 eV.", "check_against_measurements": {"summary": "This method failed its comparison with measurements on such contacts. Against 8 published barriers of cleanly laid or reacted contacts on bare 6H-SiC, it was 0.39 eV off (root mean square), and 0.18 eV too high on average. Seven more, on oxygen-covered 3C-SiC, were 0.71 eV too low. Over all 15, the difference between two contacts was 0.51 eV off, which is worse than the 0.41 eV of predicting none, and had the right sign in only 12 of 23 pairs that differ by 0.2 eV or more. Most compounds, and interface energies, are unchecked. The calculated gaps are 0.11 to 0.14 eV under the measured ones in Hara's thesis (Kyoto University). So these values are this method's, and aren't known to be a real contact's.", "properties": {}}, "notes": ["on this polar face the barrier is rough, as the potential's slope in the semiconductor's middle is followed in a straight line to the face", "every interface is clean and at 0 K; the search lets the outer 3 to 4 Å of each crystal mix, which for a reactive metal can take up most or all of the contact, as that may be only 11 Å thick", "the search is short and can miss the lowest arrangement, and the barriers have no image lowering or band bending", "the k-mesh is shifted to leave out the zone's centre, so states at a band's very edge aren't sampled; a negative barrier means that the Fermi level lies in the band, and its size is rough", "VASP supplied the band edges' small steps from the k-mesh to the true extrema, and the spin–orbit shift", "the search could add or remove outer atoms, so the element that meets the contact needn't be the one that usually ends this face"], "electron_barrier_eV": 1.0, "hole_barrier_eV": 1.91, "hse06_band_gap_eV": 2.91, "interface_energy_J_per_m2": 1.58, "interface_energy_with_no_reservoir_J_per_m2": 1.85, "values_are": "means over the cells", "cells_without_a_result": 0, "barrier_standard_error_eV": 0.25, "barrier_standard_error_is": "from these cells' scatter", "chemical_potentials_against_the_elements_eV": {"Si": -0.36, "C": -0.36, "Ti": -0.8, "Ga": -0.27}, "cells": [{"contact_face": "(001)", "contact_strains_percent": [0.2, -3.6], "area_angstrom2": 41.0, "formula": "C45Ga31Si45Ti9", "electron_barrier_eV": 1.25, "hole_barrier_eV": 1.66, "interface_energy_J_per_m2": 1.44, "rough_electron_barrier_at_the_opposite_face_eV": 1.82, "k_mesh": [6, 4, 1], "largest_force_eV_per_angstrom": 0.044, "relaxation_settled": true, "thickest_mixed_layer_angstrom": 0.0, "contact_atoms": 40, "contact_atoms_over_3.6_angstrom_from_the_semiconductors": 30, "structure_from_the_learned_potential": {"lattice_angstrom": [[0.0, 5.329, 0.0], [-7.692, -2.664, 0.0], [-3.026, 0.739, 38.247]], "species": ["Ga", "Ga", "Ga", "Ti", "Ti", "Ti", "Ga", "Ga", "Ga", "Ga", "Ga", "C", "C", "C", "C", "C", "Si", "Si", "Si", "Si", "Si", "C", "C", "C", "C", "C", "Si", "Si", "Si", "Si", "Si", "C", "C", "C", "C", "C", "Si", "Si", "Si", "Si", "Si", "C", "C", "C", "C", "C", "Si", "Si", "Si", "Si", "Si", "C", "C", "C", "C", "C", "Si", "Si", "Si", "Si", "Si", "C", "C", "C", "C", "C", "Si", "Si", "Si", "Si", "Si", "C", "C", "C", "C", "C", "Si", "Si", "Si", "Si", "Si", "C", "C", "C", "C", "C", "Si", "Si", "Si", "Si", "Si", "C", "C", "C", "C", "C", "Si", "Si", "Si", "Si", "Si", "Ga", "Ga", "Ga", "Ga", "Ga", "Ti", "Ga", "Ga", "Ti", "Ga", "Ti", "Ga", "Ga", "Ga", "Ga", "Ga", "Ga", "Ti", "Ti", "Ti", "Ga", "Ga", "Ga", "Ga", "Ga", "Ga", "Ga", "Ga", "Ga"], "cartesian_positions_angstrom": [[-4.069, -0.28, -14.579], [-6.69, 2.387, -14.577], [-1.534, 2.182, -14.334], [-6.628, -0.261, -14.508], [-1.535, 4.824, -14.485], [-4.132, 2.399, -14.514], [-0.071, 3.531, -12.388], [-3.011, 3.517, -12.387], [-4.852, 1.044, -12.39], [-5.929, -1.619, -12.386], [-1.533, 0.646, -12.26], [-6.142, -1.777, -10.384], [-4.627, 0.888, -10.388], [-0.011, 3.553, -10.366], [-3.066, 3.552, -10.367], [-1.538, 0.882, -10.325], [-7.683, -0.888, -9.775], [-3.087, 1.776, -9.777], [-4.608, -0.884, -9.776], [-6.161, 1.78, -9.776], [-1.539, 4.427, -9.737], [-7.688, -0.89, -7.877], [-3.082, 1.774, -7.878], [-6.156, 1.779, -7.878], [-4.615, -0.887, -7.878], [-1.539, 4.437, -7.857], [-1.54, 2.658, -7.24], [-6.153, 0.002, -7.244], [-4.616, 2.665, -7.243], [-7.691, -2.664, -7.237], [-3.08, -0.001, -7.238], [-6.155, 0.002, -5.346], [-3.079, 0.001, -5.343], [-4.618, 2.666, -5.345], [-0.001, 0.001, -5.342], [-1.54, 2.661, -5.344], [-0.0, 1.777, -4.72], [-4.617, -0.887, -4.721], [-6.154, 1.777, -4.721], [-1.54, 4.44, -4.722], [-3.079, 1.777, -4.721], [0.0, 1.776, -2.831], [-4.615, -0.888, -2.831], [-6.153, 1.776, -2.831], [-1.538, 4.441, -2.831], [-3.077, 1.776, -2.831], [-1.538, 0.888, -2.204], [-6.153, -1.776, -2.204], [0.0, 3.553, -2.204], [-3.077, 3.553, -2.204], [-4.615, 0.888, -2.204], [-1.538, 0.888, -0.317], [-6.153, -1.776, -0.317], [0.0, 3.553, -0.317], [-3.077, 3.553, -0.317], [-4.615, 0.888, -0.317], [-6.153, 0.0, 0.314], [-3.077, 0.0, 0.314], [-4.615, 2.664, 0.314], [0.0, 0.0, 0.314], [-1.538, 2.664, 0.314], [-6.153, 0.0, 2.206], [-3.077, 0.0, 2.206], [-4.615, 2.664, 2.206], [0.0, 0.0, 2.206], [-1.538, 2.664, 2.206], [-1.538, 0.888, 2.831], [-6.153, -1.776, 2.831], [0.0, 3.553, 2.831], [-3.077, 3.553, 2.831], [-4.615, 0.888, 2.831], [-1.538, 0.889, 4.721], [-6.153, -1.774, 4.723], [-0.001, 3.554, 4.721], [-3.078, 3.554, 4.723], [-4.615, 0.888, 4.721], [-0.0, 1.778, 5.345], [-4.615, -0.886, 5.349], [-6.153, 1.777, 5.344], [-1.54, 4.442, 5.347], [-3.077, 1.776, 5.345], [-6.153, 1.776, 7.236], [-7.693, -0.886, 7.238], [-3.077, 1.774, 7.238], [-4.614, -0.883, 7.246], [-1.537, 4.443, 7.24], [-4.615, 2.666, 7.858], [-6.158, 0.002, 7.869], [-7.688, 2.667, 7.862], [-1.541, 2.666, 7.863], [-3.072, 0.001, 7.874], [-4.615, 2.667, 9.75], [-6.169, 0.001, 9.781], [-1.55, 2.666, 9.76], [-7.681, 2.665, 9.759], [-3.066, -0.0, 9.79], [-6.142, 1.784, 10.397], [-4.621, -0.896, 10.384], [-0.028, 1.772, 10.398], [-1.51, 4.436, 10.404], [-3.086, 1.786, 10.403], [-4.646, -0.659, 12.793], [-1.155, 4.206, 12.832], [-5.982, 1.914, 12.85], [-0.346, 1.534, 12.824], [-3.161, 1.883, 12.866], [-7.15, -2.348, 15.024], [-7.09, 0.332, 14.747], [-2.032, 0.314, 14.823], [-4.564, 0.551, 15.043], [-4.554, 3.19, 14.858], [-1.966, 2.962, 15.033], [-5.841, -0.905, 17.136], [-0.71, 4.318, 17.154], [-3.275, 1.749, 17.194], [-3.276, -0.912, 17.152], [-5.841, 1.754, 17.188], [-0.71, 1.659, 17.161], [-4.56, 3.052, 19.389], [-7.125, 0.394, 19.383], [-1.995, 0.393, 19.383], [-4.561, 0.385, 19.354], [-7.124, -2.27, 19.318], [-1.996, 3.059, 19.329], [-5.829, 1.721, 21.578], [-0.715, 1.776, 21.55], [-3.279, -0.969, 21.559], [-3.287, 1.723, 21.582], [-5.836, -0.97, 21.561], [-0.708, 4.443, 21.552]]}, "structure_relaxed_in_r2scan": {"lattice_angstrom": [[0.0, 5.329, 0.0], [-7.692, -2.664, 0.0], [-3.029, 0.824, 38.29]], "species": ["Ga", "Ga", "Ga", "Ti", "Ti", "Ti", "Ga", "Ga", "Ga", "Ga", "Ga", "C", "C", "C", "C", "C", "Si", "Si", "Si", "Si", "Si", "C", "C", "C", "C", "C", "Si", "Si", "Si", "Si", "Si", "C", "C", "C", "C", "C", "Si", "Si", "Si", "Si", "Si", "C", "C", "C", "C", "C", "Si", "Si", "Si", "Si", "Si", "C", "C", "C", "C", "C", "Si", "Si", "Si", "Si", "Si", "C", "C", "C", "C", "C", "Si", "Si", "Si", "Si", "Si", "C", "C", "C", "C", "C", "Si", "Si", "Si", "Si", "Si", "C", "C", "C", "C", "C", "Si", "Si", "Si", "Si", "Si", "C", "C", "C", "C", "C", "Si", "Si", "Si", "Si", "Si", "Ga", "Ga", "Ga", "Ga", "Ga", "Ti", "Ga", "Ga", "Ti", "Ga", "Ti", "Ga", "Ga", "Ga", "Ga", "Ga", "Ga", "Ti", "Ti", "Ti", "Ga", "Ga", "Ga", "Ga", "Ga", "Ga", "Ga", "Ga", "Ga"], "cartesian_positions_angstrom": [[-4.091, -0.365, -14.392], [-6.693, 2.3, -14.378], [-1.545, 2.091, -14.414], [-6.659, -0.35, -14.5], [-1.544, 4.727, -14.501], [-4.121, 2.316, -14.502], [-0.094, 3.455, -12.364], [-2.99, 3.447, -12.365], [-4.813, 1.113, -12.335], [-5.97, -1.559, -12.333], [-1.526, 0.612, -12.284], [-6.141, -1.78, -10.364], [-4.63, 0.884, -10.366], [-0.009, 3.552, -10.36], [-3.07, 3.551, -10.362], [-1.539, 0.881, -10.34], [-7.686, -0.889, -9.767], [-3.086, 1.774, -9.769], [-4.608, -0.89, -9.765], [-6.162, 1.775, -9.764], [-1.539, 4.426, -9.741], [-7.692, -0.891, -7.87], [-3.078, 1.774, -7.871], [-6.156, 1.777, -7.868], [-4.611, -0.886, -7.868], [-1.538, 4.439, -7.855], [-1.539, 2.661, -7.237], [-6.153, -0.0, -7.242], [-4.616, 2.665, -7.242], [-7.69, -2.665, -7.235], [-3.077, -0.0, -7.236], [-6.153, -0.0, -5.344], [-3.078, 0.002, -5.34], [-4.614, 2.664, -5.345], [0.001, 0.001, -5.34], [-1.538, 2.665, -5.341], [0.0, 1.777, -4.72], [-4.615, -0.889, -4.721], [-6.152, 1.776, -4.721], [-1.539, 4.442, -4.721], [-3.077, 1.777, -4.72], [0.0, 1.776, -2.831], [-4.615, -0.888, -2.831], [-6.153, 1.776, -2.831], [-1.538, 4.441, -2.831], [-3.077, 1.776, -2.831], [-1.538, 0.888, -2.204], [-6.153, -1.776, -2.204], [0.0, 3.553, -2.204], [-3.077, 3.553, -2.204], [-4.615, 0.888, -2.204], [-1.538, 0.888, -0.317], [-6.153, -1.776, -0.317], [0.0, 3.553, -0.317], [-3.077, 3.553, -0.317], [-4.615, 0.888, -0.317], [-6.153, 0.0, 0.314], [-3.077, 0.0, 0.314], [-4.615, 2.664, 0.314], [0.0, 0.0, 0.314], [-1.538, 2.664, 0.314], [-6.153, 0.0, 2.206], [-3.077, 0.0, 2.206], [-4.615, 2.664, 2.206], [0.0, 0.0, 2.206], [-1.538, 2.664, 2.206], [-1.538, 0.888, 2.831], [-6.153, -1.776, 2.831], [0.0, 3.553, 2.831], [-3.077, 3.553, 2.831], [-4.615, 0.888, 2.831], [-1.536, 0.888, 4.721], [-6.151, -1.776, 4.723], [0.0, 3.552, 4.721], [-3.076, 3.552, 4.723], [-4.614, 0.888, 4.721], [0.002, 1.776, 5.346], [-4.613, -0.886, 5.349], [-6.152, 1.775, 5.345], [-1.537, 4.441, 5.346], [-3.075, 1.774, 5.346], [-6.15, 1.773, 7.235], [-7.691, -0.889, 7.236], [-3.075, 1.772, 7.237], [-4.613, -0.886, 7.245], [-1.535, 4.44, 7.237], [-4.612, 2.663, 7.864], [-6.157, -0.001, 7.872], [-7.685, 2.663, 7.862], [-1.54, 2.664, 7.863], [-3.068, -0.001, 7.875], [-4.613, 2.664, 9.756], [-6.164, -0.003, 9.782], [-1.546, 2.664, 9.757], [-7.68, 2.663, 9.757], [-3.064, -0.003, 9.79], [-6.143, 1.779, 10.41], [-4.616, -0.897, 10.384], [-0.024, 1.77, 10.399], [-1.509, 4.435, 10.402], [-3.082, 1.783, 10.412], [-4.651, -0.588, 12.781], [-1.179, 4.174, 12.827], [-6.03, 1.903, 12.853], [-0.314, 1.524, 12.827], [-3.189, 1.919, 12.854], [-7.168, -2.346, 15.043], [-7.114, 0.324, 14.834], [-2.05, 0.314, 14.839], [-4.582, 0.58, 15.058], [-4.579, 3.22, 14.875], [-1.994, 2.966, 15.044], [-5.86, -0.907, 17.2], [-0.738, 4.335, 17.201], [-3.291, 1.75, 17.228], [-3.298, -0.915, 17.208], [-5.866, 1.756, 17.222], [-0.726, 1.671, 17.201], [-4.577, 3.058, 19.415], [-7.141, 0.399, 19.412], [-2.013, 0.39, 19.418], [-4.576, 0.394, 19.392], [-7.143, -2.266, 19.374], [-2.011, 3.056, 19.388], [-5.855, 1.701, 21.596], [-0.736, 1.773, 21.598], [-3.286, -0.962, 21.584], [-3.292, 1.697, 21.604], [-5.862, -0.963, 21.579], [-0.722, 4.44, 21.594]]}}, {"contact_face": "(110)", "contact_strains_percent": [5.7, 0.2], "area_angstrom2": 24.6, "formula": "C24Ga14Si26Ti5", "electron_barrier_eV": 0.75, "hole_barrier_eV": 2.16, "interface_energy_J_per_m2": 1.73, "rough_electron_barrier_at_the_opposite_face_eV": 1.68, "k_mesh": [6, 6, 1], "largest_force_eV_per_angstrom": 0.039, "relaxation_settled": true, "thickest_mixed_layer_angstrom": 0.0, "contact_atoms": 19, "contact_atoms_over_3.6_angstrom_from_the_semiconductors": 11, "structure_from_the_learned_potential": {"lattice_angstrom": [[0.0, 5.329, 0.0], [-4.615, -2.664, 0.0], [0.582, -0.609, 34.264]], "species": ["Ga", "Ga", "Ti", "Ga", "Ga", "Si", "Si", "C", "C", "C", "Si", "Si", "Si", "C", "C", "C", "Si", "Si", "Si", "C", "C", "C", "Si", "Si", "Si", "C", "C", "C", "Si", "Si", "Si", "C", "C", "C", "Si", "Si", "Si", "C", "C", "C", "Si", "Si", "Si", "C", "C", "C", "Si", "Si", "Si", "C", "C", "C", "Si", "Si", "Si", "Ti", "Ga", "Ga", "Ga", "Ti", "Ga", "Ga", "Ga", "Ga", "Ti", "Ga", "Ga", "Ga", "Ti"], "cartesian_positions_angstrom": [[-0.825, 3.122, -12.811], [-3.14, 1.777, -12.705], [-0.83, 0.474, -11.596], [-3.068, -0.979, -11.312], [-3.056, 1.739, -9.972], [-0.348, 2.005, -9.692], [-1.159, 4.215, -9.692], [-3.077, 1.782, -7.88], [-0.017, 1.777, -7.851], [-1.528, 4.436, -7.852], [-3.076, 0.012, -7.278], [-4.601, 2.666, -7.246], [-1.561, 2.662, -7.214], [-3.077, -0.0, -5.362], [0.001, 0.0, -5.346], [-1.544, 2.662, -5.331], [0.002, 1.777, -4.722], [-1.54, 4.443, -4.722], [-3.08, 1.772, -4.719], [0.0, 1.776, -2.831], [-1.538, 4.441, -2.831], [-3.077, 1.776, -2.831], [-1.538, 0.888, -2.204], [-3.077, -1.776, -2.204], [0.0, 3.553, -2.204], [-1.538, 0.888, -0.317], [-3.077, -1.776, -0.317], [0.0, 3.553, -0.317], [-3.077, 0.0, 0.314], [0.0, 0.0, 0.314], [-1.538, 2.664, 0.314], [-3.077, 0.0, 2.206], [0.0, 0.0, 2.206], [-1.538, 2.664, 2.206], [-1.538, 0.888, 2.831], [-3.077, -1.776, 2.831], [0.0, 3.553, 2.831], [-1.54, 0.888, 4.724], [-3.074, -1.774, 4.723], [-0.001, 3.553, 4.724], [0.0, 1.773, 5.342], [-1.535, 4.444, 5.352], [-3.08, 1.779, 5.343], [-4.613, -0.896, 7.235], [-3.082, 1.783, 7.236], [-1.533, 4.444, 7.254], [-1.536, 2.651, 7.853], [-3.087, 0.01, 7.853], [-4.606, 2.671, 7.89], [-1.536, 2.639, 9.736], [-3.1, 0.018, 9.737], [-4.608, 2.672, 9.832], [-1.568, 4.426, 10.269], [-3.043, 1.762, 10.448], [-4.613, -0.849, 10.451], [-0.031, 5.301, 12.336], [-2.341, 3.956, 12.465], [-0.076, 2.585, 13.238], [-2.406, 1.285, 13.274], [-2.584, -1.48, 14.969], [-0.248, -0.144, 14.947], [-2.547, 1.195, 16.13], [-0.246, 2.536, 16.134], [-2.567, -1.472, 17.59], [-0.261, -0.139, 17.524], [-0.256, 2.528, 18.816], [-2.556, 1.191, 18.822], [-0.23, -0.152, 20.105], [-2.552, -1.463, 20.253]]}, "structure_relaxed_in_r2scan": {"lattice_angstrom": [[0.0, 5.329, 0.0], [-4.615, -2.664, 0.0], [0.53, -0.616, 34.266]], "species": ["Ga", "Ga", "Ti", "Ga", "Ga", "Si", "Si", "C", "C", "C", "Si", "Si", "Si", "C", "C", "C", "Si", "Si", "Si", "C", "C", "C", "Si", "Si", "Si", "C", "C", "C", "Si", "Si", "Si", "C", "C", "C", "Si", "Si", "Si", "C", "C", "C", "Si", "Si", "Si", "C", "C", "C", "Si", "Si", "Si", "C", "C", "C", "Si", "Si", "Si", "Ti", "Ga", "Ga", "Ga", "Ti", "Ga", "Ga", "Ga", "Ga", "Ti", "Ga", "Ga", "Ga", "Ti"], "cartesian_positions_angstrom": [[-0.751, 3.115, -12.741], [-3.06, 1.789, -12.679], [-0.759, 0.437, -11.622], [-3.066, -0.887, -11.323], [-3.056, 1.798, -9.951], [-0.372, 1.969, -9.688], [-1.148, 4.219, -9.689], [-3.073, 1.79, -7.875], [-0.014, 1.776, -7.852], [-1.522, 4.44, -7.854], [-3.072, 0.015, -7.283], [-4.6, 2.668, -7.239], [-1.551, 2.666, -7.21], [-3.073, -0.0, -5.364], [0.003, 0.002, -5.34], [-1.541, 2.664, -5.326], [0.006, 1.779, -4.724], [-1.539, 4.444, -4.723], [-3.078, 1.772, -4.721], [0.0, 1.776, -2.831], [-1.538, 4.441, -2.831], [-3.077, 1.776, -2.831], [-1.538, 0.888, -2.204], [-3.077, -1.776, -2.204], [0.0, 3.553, -2.204], [-1.538, 0.888, -0.317], [-3.077, -1.776, -0.317], [0.0, 3.553, -0.317], [-3.077, 0.0, 0.314], [0.0, 0.0, 0.314], [-1.538, 2.664, 0.314], [-3.077, 0.0, 2.206], [0.0, 0.0, 2.206], [-1.538, 2.664, 2.206], [-1.538, 0.888, 2.831], [-3.077, -1.776, 2.831], [0.0, 3.553, 2.831], [-1.541, 0.887, 4.724], [-3.076, -1.775, 4.722], [-0.002, 3.552, 4.724], [-0.0, 1.772, 5.345], [-1.537, 4.442, 5.353], [-3.081, 1.78, 5.345], [-4.614, -0.895, 7.237], [-3.084, 1.783, 7.237], [-1.536, 4.444, 7.255], [-1.536, 2.651, 7.86], [-3.088, 0.011, 7.859], [-4.61, 2.669, 7.893], [-1.531, 2.642, 9.742], [-3.094, 0.022, 9.741], [-4.617, 2.668, 9.831], [-1.577, 4.421, 10.298], [-3.045, 1.771, 10.454], [-4.604, -0.852, 10.453], [-0.038, 5.306, 12.333], [-2.368, 3.95, 12.49], [-0.128, 2.563, 13.276], [-2.45, 1.257, 13.334], [-2.565, -1.511, 14.99], [-0.25, -0.16, 14.951], [-2.526, 1.171, 16.128], [-0.222, 2.517, 16.178], [-2.536, -1.495, 17.589], [-0.23, -0.162, 17.524], [-0.228, 2.495, 18.864], [-2.539, 1.17, 18.835], [-0.225, -0.16, 20.091], [-2.53, -1.491, 20.232]]}}], "notes_on_the_results": {"notes": ["the search could add or remove atoms at the chemical potentials given, as if from a reservoir, and the interface energy includes what that gained; had the two crystals been their only source, with pure elements left over, the same cells would give 1.85 J/m², or less if those elements reacted in turn"]}, "run_times": ["structure search with the learned potential PET-MAD, 2 runs (69 to 130 atoms): 400 to 568 s each on 16 vCPUs (Intel Xeon).", "r²SCAN relaxation in our DFT code, 2 runs (69 to 130 atoms): 134 to 185 s each on 16 vCPUs (AMD EPYC, Intel Xeon).", "r²SCAN single point in our DFT code (130 atoms): 576 s on 16 vCPUs (Intel Xeon).", "r²SCAN single point in our DFT code (69 atoms): 38 s on 16 vCPUs (AMD EPYC)."]}